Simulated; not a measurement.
{"formula": "Hf6Co2Pt", "space_group": "Immm", "property": "electric field gradients and quadrupole couplings", "method": {"name": "r²SCAN", "program": "dft", "known_error": "These runs use's own PAW data, which differ from the ground state's."}, "notes": ["The gradients are for atoms at rest. Vzz is the tensor's principal value of largest size. A coupling is the size of eQVzz/h, for the isotope's tabulated quadrupole moment Q (Stone, IAEA, INDC(NDS)-0833, 2021). A site's number counts its element's sites in the structure's order.", "Spin–orbit coupling is left out, which can move the gradients at and beside Hf and Pt. In our tests it moved some heavy elements' by next to nothing, and Bi's in Bi₂Se₃ by over half.", "The remaining notes are on the crystal's structure and ground state.", "r²SCAN puts the magnetic metals Cr, Fe and Co too low in energy beside many of their compounds, so one that has been made can seem unstable, most of all where that element is among its competing phases."], "values": {"sites": {"Hf1": {"Vzz_1e21_V_per_m2": 25.1, "asymmetry": 0.37, "isotope": "177Hf", "quadrupole_coupling_size_MHz": 2044, "highest_NQR_line_MHz": 432}, "Hf2": {"Vzz_1e21_V_per_m2": -13.2, "asymmetry": 0.05, "isotope": "177Hf", "quadrupole_coupling_size_MHz": 1078, "highest_NQR_line_MHz": 231}, "Hf3": {"Vzz_1e21_V_per_m2": -27.1, "asymmetry": 0.1, "isotope": "177Hf", "quadrupole_coupling_size_MHz": 2205, "highest_NQR_line_MHz": 472}, "Co1": {"Vzz_1e21_V_per_m2": -4.65, "asymmetry": 0.64, "isotope": "59Co", "quadrupole_coupling_size_MHz": 47.2, "highest_NQR_line_MHz": 9.68}, "Co2": {"Vzz_1e21_V_per_m2": 7.32, "asymmetry": 0.05, "isotope": "59Co", "quadrupole_coupling_size_MHz": 74.3, "highest_NQR_line_MHz": 15.9}, "Pt1": {"Vzz_1e21_V_per_m2": -5.64, "asymmetry": 0.65, "Vzz_axis": "along b"}, "Pt2": {"Vzz_1e21_V_per_m2": 11.7, "asymmetry": 0.6, "Vzz_axis": "along c"}}}, "structure": {"cell": {"a": 8.318, "b": 8.468, "c": 9.501}, "sites": [["Hf", "8l", 0, 0.3031, 0.2318], ["Hf", "8m", 0.1942, 0, 0.1681], ["Hf", "8n", 0.3017, 0.3129, 0], ["Co", "4g", 0, 0.1597, 0], ["Co", "4i", 0, 0, 0.3678], ["Pt", "2b", 0, 0.5, 0.5], ["Pt", "2d", 0.5, 0, 0.5]], "relaxed_in": "r²SCAN", "starting_structure": "a calculated one from the Alexandria database"}, "ground_state": {"method": "r²SCAN", "program": "dft", "energy_above_hull_meV_per_atom": 55, "magnetic_order": "none"}, "notes_on_the_results": {"notes": ["By Löwdin's projections in the DFT code, Pt1's d orbitals hold 8.79 electrons, and dxy + dx²−y² − (dxz + dyz)/2 − dz² is +0.01, with z along the axis of Vzz; Pt2's d orbitals hold 8.85 electrons, and dxy + dx²−y² − (dxz + dyz)/2 − dz² is +0.01, with z along the axis of Vzz. These counts move charge from anions to cations, so they compare only between sites with like neighbours, and to about 0.03 electron. A positive imbalance makes Vzz more positive, but uneven p orbitals, which aren't counted, often outweigh it.", "The gradient at Pt1 and Pt2 is what is left of large parts that cancel.", "At Hf1, Hf2, Hf3, Co1 and Co2, a coarser mesh of k-points may change the gradient by up to a quarter, or by 0.04 × 10²¹ V/m² where it is small.", "We haven't compared a gradient at Pt1 and Pt2 with measurement, so the known error doesn't cover it."]}, "run_times": {"this_property": ["r²SCAN single point with electric field gradients (18 atoms, 576 k-points): 1.8 min on 16 vCPUs (Intel Xeon).", "r²SCAN single point with electric field gradients on a coarser k-mesh as a check (18 atoms, 288 k-points): 79 s on 4 vCPUs (Intel Xeon).", "r²SCAN single point (18 atoms, 288 k-points): 74 s on 16 vCPUs (Intel Xeon).", "Together these used 54 vCPU-minutes."]}}